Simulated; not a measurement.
{"material": "P6₃/mmc Nd(0001) on I4/mcm Fe₂B(101)", "family": "joints between two conductors", "design": {"substrate": "Fe2B", "film": "Nd", "fit": 1}, "method": "Our DFT code. r²SCAN+rVV10 with PAW at 480 eV and a dipole correction, on two stoichiometric slabs that meet at one interface, in vacuum. Each slab is about 12 Å thick. The learned potential PET-MAD, with D3, thins the strained film, relaxes each slab's far face, and searches the placings of a few stored endings. It moves a magnetic metal, and some other magnets, only as a whole, and those thin as a usual metal does. For up to three pairs of endings, DFT then relaxes up to 6 Å on each side of the interface, with the rest of the film rigid, and the same atoms of each slab alone. The values are those of the pair with the highest work of separation less the cost of its two cuts, which is the potential's less what the bare slabs gain in DFT. The crystals were relaxed once beforehand in VASP's r²SCAN+rVV10, and PET-MAD ranked their faces.", "check_against_measurements": {"summary": "The works were compared with published values for 30 pairs. The 6 pairs of solid elements, whose values rest on estimated surface energies, were 0.27 J/m² off (root mean square), but the 24 of a metal on a carbide, nitride or boride, mostly measured as liquid drops and then raised by 28% (the median by which the solid metals' calculated surface energies exceed their liquids' measured surface tensions), were 1.3 J/m² too high on average, and their differences hardly beat predicting none (1.15 against 1.26 J/m²). The work functions of 41 faces, nearly all of elements, were 0.31 eV off, and 0.11 eV too low on average. Works between other compounds, and the distance, are unchecked. About a fifth of the library was added after this comparison: most of its magnets, ordered alloys and semimetals, every crystal of over 24 atoms, and those with Pr, Nd or a noble gas.", "properties": {"work of separation": {"bar": "missed, with an error in a change of 1.18 J/m², against a bar of 0.45 and 1.44 for predicting no change", "least_change_taken_as_resolved": "1.45 J/m²"}, "contact potential": {"bar": "missed, with an error in a change of 0.41 eV, against a bar of 0.30 and 0.82 for predicting no change", "least_change_taken_as_resolved": "0.45 eV"}}}, "no_result": "The electrons did not reach self-consistency.", "run_times": ["structure search with the learned potential PET-MAD and D3 (133 atoms): 255 s on 16 vCPUs (AMD EPYC).", "r²SCAN+rVV10 relaxation of a slab in our DFT code (133 atoms): 23,347 s on 16 vCPUs (Intel Xeon).", "r²SCAN+rVV10 relaxation of a slab in our DFT code, 2 runs (105 to 133 atoms): 419 to 5,103 s each on 16 vCPUs (AMD EPYC, Intel Xeon).", "a step, with no result: 26,981 s on 16 vCPUs (Intel Xeon).", "r²SCAN+rVV10 relaxation of a slab in our DFT code (28 atoms): 766 s on 16 vCPUs (Intel Xeon).", "r²SCAN+rVV10 single point of a slab in our DFT code (28 atoms): 339 s on 16 vCPUs (Intel Xeon).", "r²SCAN+rVV10 single point of a slab in our DFT code (105 atoms): 230 s on 16 vCPUs (AMD EPYC)."]}